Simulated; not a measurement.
{"formula": "K2LaPaSe4", "space_group": "P2/m", "property": "electric field gradients and quadrupole couplings", "method": {"name": "r²SCAN+rVV10", "program": "dft", "known_error": "In our tests on 74 crystals, none a known magnet or with a U, 83 quadrupole couplings lay typically 10% from the measured ones, but small ones can be far off, and in four salts with nearly degenerate d orbitals Fe's Mössbauer splittings were mostly 1.6 to 3 times too large."}, "notes": ["The gradients are for atoms at rest. Vzz is the tensor's principal value of largest size. A coupling is the size of eQVzz/h, for the isotope's tabulated quadrupole moment Q (Stone, IAEA, INDC(NDS)-0833, 2021). A site's number counts its element's sites in the structure's order.", "Spin–orbit coupling is left out, which can move the gradients at and beside Pa. In our tests it moved some heavy elements' by next to nothing, and Bi's in Bi₂Se₃ by over half.", "The gradients are those of the magnetic state, whose order, uneven filling of the orbitals or slight distortion can give a site a gradient or an asymmetry that the structure's symmetry forbids. Where it makes a site's atoms differ, the largest is given. An NQR line leaves out the hyperfine field of that order, which would split it.", "The remaining notes are on the crystal's structure and ground state.", "Few compounds of Pa have been made, so a missing competing phase is likelier than usual.", "A partly filled 5f shell has several states in r²SCAN, and a calculation can end in one that is up to 0.1 eV per atom above the lowest, with another gap and another ranking of the magnetic orders.", "r²SCAN puts the filled 5f levels of protactinium too high and the empty ones too low, which can close a gap, and then makes its magnetic order unreliable.", "r²SCAN+rVV10 can give a metal moments that are too large, or that the real one lacks, and can choose the wrong order."], "caution": "Some of these results are doubtful; see the notes after them.", "values": {"sites": {"K1": {"Vzz_1e21_V_per_m2": -1.01, "asymmetry": 0.15, "isotope": "39K", "quadrupole_coupling_size_MHz": 1.48, "highest_NQR_line_MHz": 0.742}, "K2": {"Vzz_1e21_V_per_m2": -1.16, "asymmetry": 0.21, "isotope": "39K", "quadrupole_coupling_size_MHz": 1.7, "highest_NQR_line_MHz": 0.854}, "La": {"Vzz_1e21_V_per_m2": 3.76, "asymmetry": 0.33, "Vzz_axis": "at 65° to its shortest bond (to Se)", "isotope": "139La", "quadrupole_coupling_size_MHz": 18.7, "highest_NQR_line_MHz": 3.97}, "Pa": {"Vzz_1e21_V_per_m2": null}, "Se1": {"Vzz_1e21_V_per_m2": -1.47, "asymmetry": 0.78}, "Se2": {"Vzz_1e21_V_per_m2": -0.58, "asymmetry": 0.81}}}, "structure": {"cell": {"a": 7.504, "b": 4.299, "c": 7.989, "beta": 108.1}, "sites": [["K", "1a", 0, 0, 0], ["K", "1e", 0.5, 0.5, 0], ["La", "1f", 0, 0.5, 0.5], ["Pa", "1g", 0.5, 0, 0.5], ["Se", "2m", 0.2477, 0, 0.7179], ["Se", "2n", 0.2691, 0.5, 0.2852]], "relaxed_in": "r²SCAN+rVV10", "starting_structure": "a calculated one from the Alexandria database"}, "ground_state": {"method": "r²SCAN+rVV10", "program": "dft", "energy_above_hull_meV_per_atom": 31, "magnetic_order": "ferromagnetic", "kind_of_order_is_decided_in_this_method": false}, "notes_on_the_results": {"notes": ["In 10²¹ V/m², Vzz comes out as +10.9 (asymmetry 0.33) at Pa. That isn't given as a value, since the f shell may be partly filled, and this calculation can't be relied on for which of its orbitals are filled.", "At K1, K2, Se1 and Se2, a coarser mesh of k-points may change the gradient by up to a quarter, or by 0.04 × 10²¹ V/m² where it is small.", "Where the asymmetry is near 1, Vzz's sign and axis say little.", "The remaining notes are on the crystal's structure and ground state.", "The ground state's moments on protactinium are the spins alone, without the orbital moments that spin–orbit coupling brings. The real moments on protactinium, and their order, may be quite different, or they may vanish.", "The magnetic order is undecided, since the states that were compared may fill their orbitals differently.", "Spin–orbit coupling takes the ground state's density of states at the Fermi level from 0.34 to 0.49 per eV per atom."]}, "run_times": {"this_property": ["r²SCAN+rVV10 single point with electric field gradients, 2 runs (8 atoms, spin-polarised): 2.2 min (1,620 k-points) and 2.8 min (784 k-points) on 16 vCPUs."]}}